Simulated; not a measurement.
{"formula": "BiMg2MnO6", "space_group": "Cmcm", "property": "orbital make-up of the electronic states", "method": {"name": "r²SCAN+U (U = 1.7 eV on Mn), with Löwdin's projections of the states", "program": "our DFT code", "known_error": "In our tests on eleven compounds of Cr to Ni, VASP's U, which acts on other orbitals than our DFT code's, gave the d states 1 to 9 points more of the valence edge, in one made the lowest empty state another band's, and moved the d states' centre up by up to 0.4 eV and the anion's p down by up to 0.6 in the five where those were compared, while another choice of orbitals often changes a share by 10 to 60% of itself."}, "notes": ["Our DFT code projects the states on free atoms' orbitals, made orthogonal by Löwdin's method, and our own script averages over energy, so counts and shares are approximate.", "A shell's centre is the mean energy of the middle 80% of its filled states, over all its element's atoms, and its marks are the means around their 10% and 90% points. Its count includes its share of the bonds, so a formally empty shell has one too.", "What a shell has below the lowest energy that is counted, as in the 2s bands of N, O and F, is left out, so its count can be short.", "Energies are from the valence-band top, and states are counted down to −12 eV, or −17 for Bi 6s. A shell may have gaps between its marks, so its centre is a mean and needn't be a level. Weight in a distant band can pull a mark far out, and the centre too.", "The U lowers the filled states of the shell that it acts on and raises the empty ones, so these figures depend on its size.", "The shares of the highest filled and the lowest empty state are means over any states that are degenerate with them. Those within 0.3 eV can differ, since a flatter band nearby can outweigh that state.", "The rest of the states lies in shells that aren't named, such as most elements' outer s, or in no orbital, as between the atoms. Most metals' empty p shells aren't projected on, so their neighbours' counts and shares take in part of that weight.", "These states are calculated without spin–orbit coupling, which would split Bi 6p.", "The remaining notes are on the crystal's structure and ground state.", "In our tests on oxides, the gap in r²SCAN with a U missed measured ones by 0.5 eV on average, and was about as often too wide as too narrow.", "r²SCAN+U can choose the wrong magnetic order, or give one to a crystal that really has none."], "caution": "The crystal's structure or ground state is in some doubt; see the notes after the results.", "values": {"filled_shells": {"Bi 6s": {"electrons_per_atom": 1.7, "centre_eV": -8.89, "lower_mark_eV": -10.6, "upper_mark_eV": -2.1}, "Bi 6p": {"electrons_per_atom": 1.4, "centre_eV": -3.79, "lower_mark_eV": -5.3, "upper_mark_eV": -1.6}, "Mn 3d": {"electrons_per_atom": 4.8, "centre_eV": -4.55, "lower_mark_eV": -5.9, "upper_mark_eV": -0.9}, "O 2p": {"electrons_per_atom": 5.1, "centre_eV": -3.12, "lower_mark_eV": -5.3, "upper_mark_eV": -1.3}}, "shares_within_0.3_eV_of_the_valence_band_top_percent": {"O 2p": 67, "Mn 3d": 30, "the rest": 3}, "shares_within_0.3_eV_of_the_conduction_band_bottom_percent": {"Mn 3d": 53, "O 2p": 39, "the rest": 8}, "shares_of_the_highest_filled_state_percent": {"O 2p": 69, "Mn 3d": 28, "the rest": 3}, "shares_of_the_lowest_empty_state_percent": {"Mn 3d": 55, "O 2p": 37, "the rest": 8}}, "structure": {"cell": {"a": 7.913, "b": 12.197, "c": 5.409}, "sites": [["Bi", "4c", 0, 0.0941, 0.25], ["Mg", "8g", 0.1942, 0.4104, 0.25], ["Mn", "4c", 0, 0.6965, 0.25], ["O", "8e", 0.1687, 0, 0], ["O", "8f", 0, 0.3839, 0.0082], ["O", "8g", 0.1738, 0.7729, 0.25]], "relaxed_in": "r²SCAN+U (U = 1.7 eV on Mn)", "starting_structure": "a calculated one from the Open Quantum Materials Database"}, "ground_state": {"method": "r²SCAN+U", "program": "our DFT code", "energy_above_hull_meV_per_atom": 135, "magnetic_order": "antiferromagnetic", "kind_of_order_is_decided_in_this_method": false}, "notes_on_the_results": {"notes": ["The remaining notes are on the crystal's structure and ground state.", "The magnetic order is undecided, since the lowest states are too close to rank with confidence.", "The gap depends on the order: in r²SCAN+U and on the same k-points, another state, with a net moment of 2.0 μB per formula unit, has a gap that is 0.44 eV narrower.", "The electrons with a U may settle in several states, and this is the lowest that a search found in this cell."]}, "run_times": {"this_property": ["Our DFT code, r²SCAN+U single point with density of states (40 atoms, 36 k-points, 441-point k-mesh for the density of states, spin-polarised): 3.1 min on 16 vCPUs (AMD EPYC)."]}}